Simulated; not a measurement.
{"formula": "Ca2MnO4", "space_group": "I4_1/acd", "property": "effective masses", "method": {"name": "r²SCAN+U without spin–orbit coupling or phonons, as the bare bands' conductivity masses, averaged over each edge's carriers at 300 K", "program": "The DFT code and BoltzTraP2 26.3.1", "known_error": "We have no test on magnets, whose masses depend strongly on the functional and the U."}, "notes": ["A carrier's mass is the harmonic mean over directions.", "The distance to the next band is the least at one k-point, among the states within 0.1 eV of the edge.", "The moments are held in their order, which a real crystal may have lost at 300 K. Another order, even of nearly the same energy, can halve or double a heavy mass.", "Values are capped at 50 mₑ. A heavier mass is only rough, and the interpolation's noise can make it far too light.", "These masses can depend strongly on the U, and with the same U two codes differed by a quarter in one of our tests. Real carriers in such a crystal may hop as small polarons, which are left out.", "Coordinates of k are in the reciprocal axes of the conventional cell.", "The remaining notes are on the crystal's structure and ground state.", "In our tests on oxides, the gap in r²SCAN with a U missed measured ones by 0.5 eV on average, and was about as often too wide as too narrow.", "r²SCAN+U can choose the wrong magnetic order, or give one to a crystal that really has none."], "caution": "Some of these results are doubtful; see the notes after them.", "values": {"electron_mass_mₑ": 0.46, "electron_masses_by_direction_mₑ": {"in the ab plane": 0.31, "along c": "over 50"}, "electron_density_of_states_mass_mₑ": 1.6, "effective_density_of_conduction_states_at_300_K_per_cm3": 5.1e+19, "conduction_bottom_at": "Γ", "distance_to_the_next_conduction_band_of_its_spin_eV": 0.0, "hole_mass_mₑ": 2.7, "hole_masses_by_direction_mₑ": {"in the ab plane": 3.7, "along c": 1.8}, "hole_density_of_states_mass_mₑ": 4.4, "effective_density_of_valence_states_at_300_K_per_cm3": 2.4e+20, "valence_top_at": "zone-boundary point k = (0, 0, 1)", "distance_to_the_next_valence_band_of_its_spin_eV": 0.0}, "structure": {"origin_choice": 2, "cell": {"a": 5.169, "c": 24.134}, "sites": [["Ca", "16d", 0, 0.25, 0.0507], ["Mn", "8a", 0, 0.25, 0.375], ["O", "16d", 0, 0.25, 0.2945], ["O", "16f", 0.2053, 0.4553, 0.125]], "relaxed_in": "r²SCAN+U (U = 1.7 eV on Mn)", "starting_structure": "a calculated one from the Materials Project"}, "ground_state": {"method": "r²SCAN+U", "program": "dft", "energy_above_hull_meV_per_atom": 0, "magnetic_order": "antiferromagnetic"}, "notes_on_the_results": {"notes": ["The conduction band comes within 0.02 eV of its bottom at the zone-boundary point k = (0, 0, 1) too.", "Electrons, whose edge lies at Γ: 0.31 mₑ in the ab plane and 4600 along c, with a harmonic mean of 0.46. Their band comes within 0.02 eV of that edge at the zone-boundary point k = (0, 0, 1), where the gap counts as direct. Their density-of-states mass, with all bands and valleys, is 1.61 mₑ. Two bands of one spin meet at the edge.", "Two bands of one spin meet at the valence top.", "The gap of these bands, 1.62 eV, is well under HSE06's, 2.72, but HSE06 can overstate the gaps of such compounds, so either may be the nearer."]}, "run_times": {"this_property": ["r²SCAN+U single point with band energies, 6 runs (28 atoms, 128 k-points, spin-polarised): from 27 s (bands at 42 k-points) to 98 s (bands at 320 k-points) on 16 vCPUs (AMD EPYC), summing to 7.2 min.", "BoltzTraP2, band interpolation and Boltzmann transport (28 atoms, 30 bands, 625 irreducible k-points): 46 s on 4 vCPUs (AMD EPYC).", "Together these used 2.0 vCPU-hours."]}}